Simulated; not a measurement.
{"formula": "Sc2Rh4ZnIn", "space_group": "P4/mmm", "property": "Bader charges", "method": {"name": "r²SCAN, with Bader's analysis of the density", "program": "our DFT code", "known_error": "In our tests on over 100 crystals, our DFT code's and VASP's mean charges of an element differed by 0.01 e in the median, and by about 0.3 e at most, in perchlorates, where our DFT code's match a calculation with all the electrons."}, "notes": ["A Bader charge is not an oxidation state: in a salt it's usually smaller, and in an alloy it also counts how the atoms share the space.", "Our own script averages the atoms' charges, and gives any maximum of the density on a bond between two like atoms of a non-metal or metalloid to those atoms.", "Electrons between the atoms, as in an electride, count as an atom's unless the density has a maximum there."], "values": {"mean_charges_e": {"Sc": 1.59, "Rh": -0.97, "Zn": 0.27, "In": 0.43}, "mean_basin_volumes_Å3": {"Sc": 9.6, "Rh": 19.4, "Zn": 12.4, "In": 15.6}}, "structure": {"cell": {"a": 4.45, "c": 6.292}, "sites": [["Sc", "1a", 0, 0, 0], ["Sc", "1d", 0.5, 0.5, 0.5], ["Rh", "4i", 0, 0.5, 0.2577], ["Zn", "1b", 0, 0, 0.5], ["In", "1c", 0.5, 0.5, 0]], "relaxed_in": "r²SCAN", "starting_structure": "a calculated one from the Open Quantum Materials Database"}, "ground_state": {"method": "r²SCAN", "program": "our DFT code", "energy_above_hull_meV_per_atom": 5, "magnetic_order": "none"}, "run_times": {"this_property": ["Our DFT code, r²SCAN single point with Bader charges (8 atoms, 720 k-points): 23 s on 4 vCPUs (AMD EPYC)."]}}